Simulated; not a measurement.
{"property": "capture of carriers at a defect's level", "host": "Hf₀.₅Zr₀.₅O₂ in hafnia's polar orthorhombic form, with Hf and Zr in alternate (001) planes", "formula": "HfZrO4", "space_group": "Pc", "defect": "Ta on a site of Hf next to an interstitial O", "symbol": "Ta_Hf–O_i", "level": "(+1/0)", "method": "Every value is calculated by DFT, and not measured, in our plane-wave PAW DFT code. Each is under its method's name: the screened hybrid HSE06; DD-r²SCAN, which is r²SCAN with a share of 1/ε∞ = 0.205 of unscreened exact exchange; the middle-range hybrid HISS; or plain r²SCAN, whose gap is too narrow. The cell has 144 sites, on r²SCAN's lattice, with one mean-value k-point and smooth cutoffs centred on 510 eV (HSE06 and HISS) and 540 eV (DD-r²SCAN and r²SCAN). Each charge's start came from a search of many sites, shapes and spins in r²SCAN and HSE06, on an earlier build. HSE06 relaxed those starts. To find two states that a downhill path joins, one charge's structure is then given the other charge and relaxed. Each method relaxed both states at those spins, and followed each along the line through the minima, with closed shells kept unpolarised. Lower electronic states were searched for at both minima's structures, and not at the other points. The points take a looser SCF tolerance than the default, which moved a test's energy by under 0.2 meV. Where the carrier leaves its orbital on the defect, the difference of the two curves is extended as a straight line. Levels have Kumagai and Oba's correction (Phys. Rev. B 89, 195205), and count from that method's own band edges. The ions beyond the cell are added, as a second vibration that a point charge displaces, to the relaxation energies, Huang–Rhys factors, light, barriers and cross-sections. Cross-sections follow Alkauskas, Yan and Van de Walle (Phys. Rev. B 90, 075202), on each method's anharmonic curves. All take HSE06's electron–phonon coupling with the bands within 26 meV of the edge, uncorrected for the cell's charge, and a point charge's Sommerfeld factor at HSE06's harmonic mean mass. That analysis is by our own code. There is no spin–orbit coupling, dispersion term, vibrational entropy or narrowing of the gap by vibrations.", "lab_check": {"result": "This kind missed most of the marks that were set before it was compared with measurements. Only its levels passed. The figures are HSE06's, mostly for Si, Ge and GaN, and no gate oxide or silicon nitride was checked.", "levels": "Passed in HSE06 and DD-r²SCAN, and missed in the other two. 55 of 57 were found, and missed by 0.13 eV on average (10% of the gap), and by up to 0.67. DD-r²SCAN's missed by 0.13, HISS's by 0.18 and r²SCAN's by 0.28. Differences within a host missed by 0.14 eV, which is 90% of their mean size, though those over 0.2 eV had the right sign in 93% of pairs. The only three in oxides (Ga₂O₃ and ZnO) were all about 0.4 eV too shallow (34 to 71% of their depth). HSE06's gaps of GaN and AlN are 8% too narrow, and the other hybrids' 5 to 16% too wide. Oxides' gaps may be further off.", "relaxation_energies": "Missed. 20 were too large by 0.17 eV on average (53% of the measured mean), as an offset and not a factor, and the other hybrids' were larger still. In GaN about 0.07 eV of that comes from how the measured ones are defined. Changes within a host were good to 28%, and those over 0.1 eV had the right sign in 96% of pairs. Ten phonon energies were 37% too low, largely as they leave out the ions beyond the cell.", "light": "Missed. All 16 energies were too low, by 0.45 eV on average (17%; DD-r²SCAN's missed by 12% and HISS's by 11%) and by up to 1.3 in ZnO, though changes over 0.2 eV within a host all had the right sign. Ten widths in GaN were within 11% on average, but their order was unreliable.", "cross_sections": "Missed badly. 30 of 44 got a value. The 16 that release under three times their relaxation energy were off by a median factor of 10, and by up to 10⁵. The other 14 were off by a median factor of about 6,000, and by up to 10¹⁰ or more, nearly all too low, as were all 7 at attractive centres.", "barriers": "Missed. The cross-sections' own had a value for only 11, which missed by 0.02 eV on average, or as much as their size. Of the 16 classical barriers on the curves, 8 were under 0.1 eV, and the rest were 0.12 to 2.3 eV. So a high barrier or a small cross-section here doesn't show that the real capture is slow."}, "known_error": "A random sample, of 69 levels of 25 defects, was repeated in HSE06 in a cell about twice as large, at one k-point. In gaps over 2 eV the levels moved by 0.3% of the gap on average, the relaxation energies by 1.5% of their mean and the barriers by 5% of theirs. In narrower gaps those were 1.3%, 7% and 27%, the last mostly in a few cases. Cross-sections typically moved under twofold, but at worst by over 10⁵ (in Ge). By the later, fuller set of those repeats, about one in nine distances between the minima, and one in seven Huang–Rhys factors, moved by 10% or more. Searching 26 crossings in all coordinates changed their barriers by about 20% of their mean, and lowered 5 by over 0.1 eV. In a small cell, VASP's HSE06 repeated 172 sums of the two relaxation energies to 0.3% of their mean in the wider gaps, and to 0.5% in the narrower. In one more it ended in another electronic state, and was 55% higher. A barrier that rests on an extended curve is rough. Searching 61 defects again, with three times the random moves, found a lower state at 7 of their 183 stable charges (4%).", "definitions": "Q is the mass-weighted distance along the straight line from the higher charge's minimum (x = 0) to the lower's (x = 1). A charge's relaxation energy is its energy at the other's structure above its own minimum. Its phonon energy is from the cell's curvature along Q about that minimum, and its Huang–Rhys factor counts the phonons in its relaxation. A barrier on the curves is the least classical energy at which the two states meet, with the carrier at its band's edge. Tunnelling or a crossing off the line can make a real activation energy far lower, and a repulsive centre's field adds to it. Marcus's is (released − λ)²/4λ, for the mean relaxation energy λ, where the two are within twofold. A capture is inverted if it releases more than the final charge's relaxation energy. Light's energies are vertical ones, between the level and that band's edge. They're given where they lie in the gap and both charges keep the carrier on the defect, and don't show that it glows. A width is at half height, for a Gaussian. It takes one vibration along the line for all those in the cell, and so is narrower than they would give wherever soft and stiff ones both take part. A cross-section is for direct capture by many phonons alone, into one final structure, and is the coefficient over √(3kT/m), with the density-of-states mass. It leaves out capture through excited or hydrogen-like states, other vibrations, Auger capture and light, so a real one can be far larger. The carrier is taken to be in its band, though many oxides trap holes by themselves. A host's atom between the sites, with an empty site beside it, has sometimes just swung aside by about 1 Å, with its bonds whole. A small v is a vacancy.", "notes_with_values_in_HSE06_unless_they_name_another_method": ["In this host HSE06 traps a hole with no defect, about 0.35 eV from its band's edge. So a defect binds one only by as much as its level is deeper than that.", "Some of these results are doubtful; see the notes after them."], "band_gap_eV": {"HSE06": 5.62, "DD-r²SCAN": 6.33, "HISS": 6.49, "r²SCAN": 4.47}, "level_above_valence_band_eV": {"HSE06": 2.86, "DD-r²SCAN": 3.08, "HISS": 3.54, "r²SCAN": 1.81}, "distance_between_the_minima_u½Å": {"HSE06": 3.48, "DD-r²SCAN": 3.46, "HISS": 3.49, "r²SCAN": 3.48}, "longest_move_of_an_atom_Å": {"HSE06": 0.41, "DD-r²SCAN": 0.4, "HISS": 0.42, "r²SCAN": 0.39}, "part_of_each_relaxation_energy_from_ions_beyond_the_cell_eV": 0.29, "states": [{"charge": 1, "net_spin_μB": 0, "structure_in_HSE06": "One Ta lies on a 7-fold site of Hf, with 7 O at 1.93 to 2.18 Å. One O lies 0.74 Å from a 3-fold site of O, with 1 O at 1.41 Å, 2 Zr at 2.09 to 2.14 Å and 1 Hf at 2.74 Å. Those two atoms are 2.98 Å apart. Of the host's other atoms, these have drawn apart: Zr–O from 2.16 to 2.86 Å.", "relaxation_energy_eV": {"HSE06": 2.81, "DD-r²SCAN": 2.86, "HISS": 3.34, "r²SCAN": 2.1}, "phonon_energy_meV": {"HSE06": 61, "DD-r²SCAN": 61, "HISS": 65, "r²SCAN": 56}, "Huang_Rhys_factor": {"HSE06": 45.0, "DD-r²SCAN": 45.0, "HISS": 50.0, "r²SCAN": 36.0}}, {"charge": 0, "net_spin_μB": 1, "structure_in_HSE06": "One Ta lies on a 7-fold site of Hf, with 7 O at 1.94 to 2.18 Å. One O lies between the sites, with 4 O at 1.97 to 2.52 Å, 2 Zr at 2.06 to 2.08 Å and 1 Hf at 2.28 Å. Those two atoms are 3.18 Å apart. Of the host's other atoms, these have drawn together: Hf–O from 3.28 to 2.61 Å. Of the host's other atoms, these have drawn apart: Zr–O from 2.16 to 2.86 Å.", "relaxation_is_a_rough_one_from_an_extended_curve_in": "r²SCAN", "relaxation_energy_eV": {"HSE06": 2.51, "DD-r²SCAN": 2.67, "HISS": 2.49, "r²SCAN": 3.07}, "phonon_energy_meV": {"HSE06": 44, "DD-r²SCAN": 45, "HISS": 46, "r²SCAN": 41}, "Huang_Rhys_factor": {"HSE06": 54.0, "DD-r²SCAN": 57.0, "HISS": 51.0, "r²SCAN": 72.0}}], "electron_capture": {"reaction": "Ta_Hf–O_i(+1) + e⁻ → Ta_Hf–O_i(0)", "centre": "attractive", "energy_released_eV": {"HSE06": 2.76, "DD-r²SCAN": 3.25, "HISS": 2.95, "r²SCAN": 2.66}, "barrier_rests_on_an_extended_curve_in": "HSE06, DD-r²SCAN, HISS and r²SCAN", "barrier_on_the_curves_eV": {"HSE06": 0.03, "DD-r²SCAN": 0.01, "HISS": 0.07, "r²SCAN": 0.02}, "Marcus's_barrier_eV": {"HSE06": 0.0, "DD-r²SCAN": 0.02, "HISS": 0.0, "r²SCAN": 0.0}, "emitted_light_eV": {"HSE06": 0.24, "DD-r²SCAN": 0.58, "HISS": 0.47}, "absorbed_light_that_frees_the_carrier_eV": {"HSE06": 5.56, "DD-r²SCAN": 6.11, "HISS": 6.29}, "doubts_on_the_cross_section": "A value over 2.4e-14 cm² passes what s-wave scattering allows at 300 K, so it only shows that the capture is very fast.", "direct_multiphonon_cross_section_at_300_K_cm²": {"HSE06": 6e-14, "DD-r²SCAN": 1.1e-13, "HISS": 1.5e-14, "r²SCAN": 7.6e-14}, "its_range_among_the_hybrids_in_decades": 0.9, "in_HSE06": {"coupling_eV_per_u½Å": 0.026, "coupling_taken_at": "Ta_Hf–O_i(0)", "Sommerfeld_factor_at_300_K": 9.2, "coefficient_at_300_K_cm³_per_s": 5.2e-07, "cross_section_cm²": {"150 K": 1.2e-13, "450 K": 4.2e-14}, "its_activation_energy_near_300_K_eV": -0.02}}, "hole_capture": {"reaction": "Ta_Hf–O_i(0) + h⁺ → Ta_Hf–O_i(+1)", "centre": "neutral", "energy_released_eV": {"HSE06": 2.86, "DD-r²SCAN": 3.08, "HISS": 3.54, "r²SCAN": 1.81}, "barrier_on_the_curves_eV": {"HSE06": 0.0, "DD-r²SCAN": 0.01, "HISS": 0.01, "r²SCAN": 0.03}, "Marcus's_barrier_eV": {"HSE06": 0.0, "DD-r²SCAN": 0.01, "HISS": 0.03, "r²SCAN": 0.06}, "emitted_light_eV": {"HSE06": 0.06, "DD-r²SCAN": 0.22, "HISS": 0.2}, "absorbed_light_that_frees_the_carrier_eV": {"HSE06": 5.38, "DD-r²SCAN": 5.75, "HISS": 6.03}, "no_cross_section": "No usable electron–phonon coupling was obtained."}, "agreement_between_methods": {"the_level_lies": {"in the gap's upper half": "HSE06 and HISS", "in the gap's lower half": "DD-r²SCAN and r²SCAN"}, "the_lower_barrier_on_the_curves_is": {"neither, within 0.05 eV or both too high": "HSE06, DD-r²SCAN and r²SCAN", "the hole's": "HISS"}, "the_electron's_capture_is": {"inverted": "HSE06, DD-r²SCAN and HISS", "not inverted": "r²SCAN"}, "the_hole's_capture_is": {"inverted": "HSE06, DD-r²SCAN and HISS", "not inverted": "r²SCAN"}, "range_of_λ_among_the_hybrids_as_percent_of_its_mean": 9}, "atoms_in_HSE06": {"orbital_that_takes_the_carrier": "By Löwdin's projections at x = 0.5 and one k-point, which can make like atoms differ, it has 38% on O2 (mostly p) and 37% on O1 (mostly p), and 1% on the half of the atoms that is furthest from the defect.", "bonds_and_near_distances_that_change_most_Å_from_+1_to_0": ["O2–O1 1.410 → 1.968", "Hf1–O1 2.737 → 2.283", "Hf2–O2 2.857 → 2.607", "Zr3–O3 3.084 → 2.990", "O12–Zr1 2.126 → 2.219", "Zr2–O13 2.230 → 2.317"], "columns": "atom | place at x = 0, in Å from the defect's middle | move to x = 1, in Å | moments at x = 0 and 1, in μB | Bader charges likewise", "nearest_atoms": ["Ta1 | -0.28 -0.51 -1.37 | 0.02 0.05 0.03 | 0.00 0.00 | 3.10 3.11", "O1 | 0.28 0.51 1.37 | -0.12 -0.19 0.34 | 0.00 0.37 | -0.71 -1.08", "O2 | 0.12 0.92 0.03 | 0.10 0.12 -0.15 | 0.00 0.48 | -0.70 -0.98", "O3 | -1.15 1.10 -2.00 | -0.04 -0.01 -0.07 | 0.00 0.04 | -1.30 -1.31", "O4 | 0.75 -1.79 -2.47 | -0.01 0.03 0.01 | 0.00 0.00 | -1.34 -1.34", "O5 | -1.51 -1.33 -0.01 | -0.01 0.01 -0.01 | 0.00 0.00 | -1.35 -1.35", "O6 | -1.80 -1.41 -2.46 | -0.01 0.00 0.00 | 0.00 0.00 | -1.36 -1.37", "Zr1 | -0.64 2.38 1.47 | 0.06 -0.15 0.00 | 0.00 0.00 | 2.73 2.74", "O7 | 1.43 0.55 -1.99 | 0.02 0.00 -0.06 | 0.00 0.02 | -1.34 -1.33", "Zr2 | 2.19 -0.45 1.45 | -0.09 0.03 0.02 | 0.00 0.00 | 2.73 2.73", "O8 | 1.02 -1.57 0.01 | -0.01 -0.02 0.01 | 0.00 0.00 | -1.37 -1.38", "O9 | 1.60 0.51 3.38 | 0.10 -0.05 0.14 | 0.00 0.03 | -1.36 -1.35", "O10 | -1.14 1.33 3.32 | -0.01 0.04 0.10 | 0.00 0.01 | -1.37 -1.35", "O11 | 0.86 -1.83 2.63 | 0.02 -0.09 0.02 | 0.00 0.01 | -1.39 -1.38", "Hf1 | -0.22 -0.40 3.91 | 0.02 0.01 -0.05 | 0.00 0.03 | 2.79 2.78", "Hf2 | 2.34 2.25 -1.16 | -0.04 -0.02 0.03 | 0.00 0.01 | 2.80 2.80", "Zr3 | -3.22 -0.39 -3.73 | 0.01 0.01 0.01 | 0.00 0.00 | 2.75 2.75", "O12 | -1.84 3.67 2.65 | 0.02 -0.03 -0.02 | 0.00 0.00 | -1.38 -1.39", "O13 | 3.68 -1.43 0.11 | -0.02 0.00 -0.02 | 0.00 0.00 | -1.39 -1.39"]}, "curves_in_HSE06": {"columns": "x | Q in u½Å | the cell's energy in eV above its own minimum, of Ta_Hf–O_i(+1) | of Ta_Hf–O_i(0). Brackets mark a point that the curve leaves out, as one charge's electrons are changing their state there or before it, and a dash one that wasn't obtained.", "points": ["-0.57 | -1.98 | 2.642 | –", "-0.44 | -1.53 | 1.436 | (3.937)", "-0.31 | -1.07 | 0.630 | (3.070)", "-0.19 | -0.65 | 0.214 | (2.587)", "0.00 | 0.00 | 0.000 | (2.228)", "0.25 | 0.87 | 0.273 | 1.802", "0.50 | 1.74 | 0.909 | 0.806", "0.75 | 2.61 | 1.705 | 0.188", "1.00 | 3.48 | 2.522 | 0.000", "1.21 | 4.23 | 3.177 | 0.118", "1.48 | 5.17 | (3.928) | 0.581", "1.76 | 6.14 | (4.683) | 1.397", "2.05 | 7.13 | – | 2.633"]}, "host_crystal": {"primitive_cell_Å": ["0.0000 5.0511 0.0000", "-0.0077 0.0000 5.0781", "5.2654 0.0000 -0.0080"], "supercell_matrix": [[-2, 1, -1], [1, -2, -1], [-1, -2, 1]], "nearest_image_Å": 12.5, "means_over_directions_in_r²SCAN": {"optical_permittivity": 4.88, "static_permittivity": 23.6, "mean_longitudinal_optical_phonon_meV": 83}, "masses_of_one_band_and_valley_in_HSE06": {"electron": {"density_of_states": 1.8, "harmonic_mean": 1.8}, "hole": {"density_of_states": 2.5, "harmonic_mean": 1.7}}}, "notes_on_the_results": {"notes_with_values_in_HSE06_unless_they_name_another_method": ["At the other charge's structure Ta_Hf–O_i(+1) has a lower electronic state than the one whose values are given: by 0.14 eV in HSE06 (net spin 0 μB), 0.26 eV in DD-r²SCAN (net spin 0 μB) and 0.34 eV in HISS (net spin 0 μB).", "This Ta_Hf–O_i(0) lies 0.12 eV above the lowest that was found at that charge, and so is metastable. The level between the two charges' lowest states is at 2.74 eV from the valence band's edge.", "Ta_Hf–O_i(0) is never the lowest charge (a negative U), by at least 0.59 eV: +1 and -1 are equal at 2.15 eV from the valence band's edge.", "In HSE06, DD-r²SCAN and HISS the carrier changes its orbital on the defect between the minima. The curves keep to one orbital, so barriers beyond that change are less sure."]}, "run_times": ["HSE06 relaxation and search for lower electronic states in our DFT code, 4 runs (145 atoms): 28 to 53 s each on one H100.", "HSE06 in our DFT code: both charges' relaxations, the points of both curves, and the searches for lower electronic states (145 atoms): 242 s on one H100.", "HSE06 relaxation of the perfect supercell, and band edges in the primitive cell, in our DFT code (144 atoms): 24 s on one H200.", "HSE06 electron–phonon couplings with the band edges in our DFT code (145 atoms): 167 s on one H100.", "DD-r²SCAN in our DFT code: both charges' relaxations, the points of both curves, and the searches for lower electronic states (145 atoms): 332 s on one H100.", "DD-r²SCAN relaxation of the perfect supercell, and band edges in the primitive cell, in our DFT code (144 atoms): 24 s on one H200.", "HISS in our DFT code: both charges' relaxations, the points of both curves, and the searches for lower electronic states (145 atoms): 366 s on one H100.", "HISS relaxation of the perfect supercell, and band edges in the primitive cell, in our DFT code (144 atoms): 34 s on one H200.", "r²SCAN in our DFT code: both charges' relaxations, the points of both curves, and the searches for lower electronic states (145 atoms): 971 s on 32 vCPUs (Intel Xeon 6975P-C).", "r²SCAN relaxation of the perfect supercell, and band edges in the primitive cell, in our DFT code (144 atoms): 17 s on 32 vCPUs (AMD EPYC)."]}